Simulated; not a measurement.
{"formula": "Ba2Au3Zn", "space_group": "Fmmm", "property": "optical response and colour of a metal", "method": {"name": "r²SCAN", "program": "dft", "known_error": "In our tests on 21 metals, its reflectance near 633 nm missed the measured one by 4 percentage points in the median, but by 19 to 28 in copper, TiN and AuAl₂, and in an earlier test by 38 in VN."}, "notes": ["The spectrum is that of independent particles, without local fields or spin–orbit coupling. The free electrons' damping isn't calculated, but taken as 0.1 eV. The transitions between bands are smeared by 0.1 eV, and their lifetimes, which would smooth peaks and dips, are left out.", "A reflectance is a flat surface's at normal incidence, and the colour is that of its mirror reflection in daylight. They and ε are means over polarisations. The film is free-standing and has that mean ε, and the sunlight is AM1.5G. The sphere is far smaller than the wavelength, and a value for a range is a mean over photon energy. The dip is the lowest clear local minimum from 390 to 750 nm, and its place is only rough.", "r²SCAN puts the filled d bands of Au too high, so any transitions from them begin too low, in a true metal by some tenths of an eV.", "The lowest plasmon is taken as the first energy at which ε₁ rises through zero with an ε₂ under 2, or under 5 if that zero is sharp. The strongest peak of energy loss can lie far higher."], "values": {"unscreened_plasma_energy_of_free_electrons_eV": 4.12, "least_unscreened_plasma_energy_over_polarisations_eV": 3.05, "polarisation_of_plasmon_and_onset": "along c", "lowest_plasmon_eV": 7.22, "interband_onset_eV": null, "reflectance_percent": {"450 nm": 45, "550 nm": 53, "633 nm": 51, "650 nm": 49}, "permittivity_at_633_nm": {"ε1": -3.1, "ε2": 15}, "dip_in_reflectance": {"wavelength_nm": 690, "reflectance_percent": 47}, "interband_ε2": {"0.5 eV": 25, "0.75 eV": 16, "1 eV": 15, "1.25 eV": 17, "1.5 eV": 14, "2 eV": 14, "3 eV": 4.8, "5 eV": 5.5}, "plasmonic_quality_−ε1/ε2_at_633_nm": 0.21, "colour_CIELAB": {"L*": 77, "a*": -3, "b*": 6, "C*": 7}, "sunlight_absorbed_by_an_opaque_piece_percent": 45, "daylight_through_a_10_nm_film_percent": 37, "width_of_hyperbolic_range_eV": 0.0, "absorption_of_a_small_sphere_in_water_um2_per_um3": {"400 to 700 nm": 30, "700 to 1350 nm": 10}, "mean_interband_ε2_from_800_to_2500_nm": 17}, "structure": {"cell": {"a": 8.735, "b": 9.467, "c": 16.367}, "sites": [["Ba", "8f", 0.25, 0.25, 0.25], ["Ba", "8g", 0.2431, 0, 0], ["Au", "8i", 0, 0, 0.1742], ["Au", "16m", 0, 0.2374, 0.413], ["Zn", "8i", 0, 0, 0.3337]], "relaxed_in": "r²SCAN", "starting_structure": "a calculated one from the Open Quantum Materials Database"}, "ground_state": {"method": "r²SCAN", "program": "dft", "energy_above_hull_meV_per_atom": 0, "magnetic_order": "none"}, "notes_on_the_results": {"notes": ["The free electrons' plasma energy is 4.12 eV (3.0 along a, 4.5 along b and 4.7 along c). The plasmon is given for light polarised along c, where the crystal conducts best. That polarisation's ε₁ first rises through zero at 3.44 eV, but with an ε₂ of 4.5 that is too damped to count as a plasmon. With such a loss a zero counts only if its width is under a fifth of its energy, and this one's width is 1.29 eV. The lowest zero that is sharp, or has little loss, is the plasmon at 7.22 eV. By axis, the lowest plasmons are: none under 8 eV (a zero at 1.64 eV is too damped) along a, 7.22 eV (a zero at 3.88 eV is too damped) along b and 7.22 eV (a zero at 3.44 eV is too damped) along c.", "Up to 8 eV, the mean ε₂ of the transitions between bands has a local peak of 5.5 at 5.0 eV. For light polarised along c, the ε₂ of the transitions between bands is already over 1 at 0.3 eV, the lowest energy that is looked at, so no onset is given. A clear window, in which it stays under 1 just above the plasmon, is looked for only where the plasmon lies under 5 eV.", "At 633 nm, by axis, ε is 0.60 + 7.7i along a, −5.2 + 18i along b and −4.7 + 19i along c. Depending on the polarisation, it reflects 36% along a, 58% along b and 58% along c, a contrast of 22 points.", "Between 0.5 and 5 eV, a small sphere of it in water absorbs with its most prominent peak at 3.15 eV, where its cross-section for each volume is 60 μm² per μm³ and ε is −2.5 + 4.2i for the polarisation that absorbs most. The sphere's plasmon needs ε₁ near −3.5 and a small ε₂.", "From 1.64 eV to 4.01 eV, ε₁ is negative for one polarisation and positive for another, and that is the widest of several such stretches. But to count as hyperbolic it has to be larger in size than ε₂ in both, and no such range is 0.05 eV wide. Within that stretch it comes nearest at 3.19 eV, where ε is 1.8 + 3.4i along a, −2.2 + 4.0i along b and −2.2 + 4.3i along c."]}, "run_times": {"this_property": ["r²SCAN single point with independent-particle optics (12 atoms, 192 k-points, 48-point k-mesh for the optics, 204 bands, k·p interpolation between the k-points): 65 s on 16 vCPUs (AMD EPYC)."]}}